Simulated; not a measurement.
{"formula": "Co2MnSe4", "space_group": "Fd-3m", "property": "dielectric response", "method": {"name": "r²SCAN finite displacements for the vibrations and the Born charges, by forces and Berry phases, and HSE06 perturbation theory for the electronic permittivity, at 0 K, in its magnetic order", "program": "dft", "known_error": "In our tests of this method on magnetic insulators in which HSE06 gave a value, most of them with a U, the electronic permittivity was typically 5% from the measured one (12 crystals, whose mean errors reached 10%), and the static one typically 7% (15, many measured at room temperature, whose mean errors reached 21%)."}, "notes": ["Perturbation theory here doesn't take r²SCAN with spin, so the electronic permittivity is HSE06's, on the same structure.", "The indices and the reflectance, at normal incidence, hold well below the gap and above the vibrations, and the polarisability is by Clausius and Mossotti's relation.", "Tensors have x along a and y in the plane of a and b, and a Born tensor is that of the atom at its site's listed position, with a row for each direction of the field.", "The listed frequencies are harmonic, at Γ and transverse, with each degenerate set given once. Stability away from Γ wasn't calculated.", "The remaining notes are on the crystal's structure and ground state.", "r²SCAN can choose the wrong magnetic order, or give one to a crystal that really has none."], "caution": "Some of these results are doubtful; see the notes after them.", "values": {"static_permittivity": 12.3, "electronic_permittivity": 11.7, "ionic_permittivity": 0.57, "refractive_index": 3.43, "principal_refractive_indices": [3.425, 3.425, 3.425], "birefringence": 0.0, "reflectance_below_the_gap": 0.3, "electronic_polarisability_Å3_per_formula_unit": 24.6, "static_permittivity_tensor": [[12.3, 0, 0], [0, 12.3, 0], [0, 0, 12.3]], "electronic_permittivity_tensor": [[11.7, 0, 0], [0, 11.7, 0], [0, 0, 11.7]], "born_charges_e": [{"site": "Co", "mean": 0.29, "tensor": [[0.29, 0.25, 0.25], [0.25, 0.29, 0.25], [0.25, 0.25, 0.29]]}, {"site": "Mn", "mean": 1.63}, {"site": "Se", "mean": -0.55, "tensor": [[-0.55, -0.12, -0.12], [-0.12, -0.55, -0.12], [-0.12, -0.12, -0.55]]}], "infrared_active_frequencies_cm-1": [124, 231, 276, 284], "permittivity_that_each_adds": [0.19, 0.25, 0.0, 0.13], "other_optical_frequencies_cm-1": [106, 116, 147, 162, 179, 195, 226, 242, 252, 259, 262, 284], "highest_polar_longitudinal_frequency_cm-1": 286}, "structure": {"origin_choice": 2, "cell": {"a": 10.179}, "sites": [["Co", "16c", 0, 0, 0], ["Mn", "8b", 0.375, 0.375, 0.375], ["Se", "32e", 0.2349, 0.2349, 0.2349]], "relaxed_in": "r²SCAN", "starting_structure": "a calculated one from the Alexandria database"}, "ground_state": {"method": "r²SCAN", "program": "dft", "energy_above_hull_meV_per_atom": 28, "magnetic_order": "antiferromagnetic"}, "notes_on_the_results": {"notes": ["Of the 0.57 that the ions add to the mean permittivity, 0.25 comes from the vibration at 231 cm⁻¹ (kinetic energy 51% Mn, 28% Se and 21% Co), 0.19 from that at 124 cm⁻¹ (53% Se, 33% Mn and 14% Co) and 0.13 from that at 284 cm⁻¹ (63% Co and 33% Se). The polar vibrations' mean frequency, weighted by what each adds and taken over inverse squares, is 176 cm⁻¹.", "The lowest optical vibration's kinetic energy is 74% Se and 26% Co, and the highest one's 63% Co and 33% Se.", "Where the gap without exact exchange is narrow or closed, as it is here, HSE06's electronic permittivity can be far off.", "Whether it has a gap depends on its magnetic state, since it is a metal in at least one other that was tried.", "The structure's symmetry forbids piezoelectricity.", "For comparison, the crystal was relaxed again and calculated wholly in PBEsol, with a U of 3.32 eV on Co and 3.9 eV on Mn. Its volume there is 0.5% smaller. Its gap on the k-mesh is then 0.50 eV. That gives a mean electronic permittivity of 16.18 and a static one of 16.9, with the lowest vibration at 99 cm⁻¹. That relaxation, and any run in PBEsol with phonons or Berry phases, count in this record's times, but not in its values.", "The remaining notes are on the crystal's structure and ground state.", "Without a U, the gap in r²SCAN of a compound with moments on an open d shell can be several times too narrow."]}, "run_times": {"this_property": ["r²SCAN finite-difference Γ-point phonons with their ground state (14 atoms, 5×5×5 k-mesh, spin-polarised): 2.7 min on 16 vCPUs (AMD EPYC).", "r²SCAN single point with Berry-phase polarisation (14 atoms, 6×6×6 k-mesh, spin-polarised): 53 s on 4 vCPUs (AMD EPYC).", "r²SCAN single point with Berry-phase polarisation, 4 runs (14 atoms, 6×6×6 k-mesh, spin-polarised): 32 to 49 s each on 16 vCPUs (AMD EPYC), summing to 2.7 min.", "HSE06 single point (14 atoms, 3×3×3 k-mesh, spin-polarised): 30 s on 16 vCPUs (AMD EPYC).", "HSE06 DFPT permittivity and Born charges with their ground state (14 atoms, 3×3×3 k-mesh, 6×6×6 k-mesh for the field's response in a reduced basis, 2×2×2 k-mesh for the exact exchange in that response, spin-polarised): 23 min on 32 vCPUs (AMD EPYC).", "PBEsol+U single point, 2 runs (14 atoms, spin-polarised): 14 s (4×4×4 k-mesh) and 23 s (6×6×6 k-mesh) on 4 vCPUs (AMD EPYC).", "PBEsol+U relaxation (14 atoms, 4×4×4 k-mesh, spin-polarised, 5 steps): 26 s on 4 vCPUs (AMD EPYC).", "PBEsol+U single point with band energies, 4 runs (14 atoms, 6×6×6 k-mesh, spin-polarised): from 24 s (bands at 7 k-points) to 41 s (bands at 32 k-points) on 4 vCPUs (AMD EPYC), summing to 2.0 min.", "PBEsol+U DFPT Γ-point phonons, permittivity and Born charges with their ground state (14 atoms, 5×5×5 k-mesh, further k-points of its own for the field's response, spin-polarised): 2.5 min on 16 vCPUs (AMD EPYC).", "Together these used 15 vCPU-hours."]}}